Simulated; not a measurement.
{"step": "CH3CHNHCH3* → CH3CNHCH3* + H*", "face": "Ru(0001)", "about": "Part of a network of reactions for the thermal atomic layer deposition of Ru on itself. The slab was cut from the crystal at rev-vdW-DF2's lattice (a = 2.711, c = 4.276 Å), and is 6.4 Å thick, with its lowest 50% of atoms held. In rev-vdW-DF2's tests of this slab with Cl, CO and an adatom, a finer k-mesh than the energies' moved an energy of adsorption by up to 0.01 eV (0.5%), a wider cell (where the site was the same) by 0.01 eV (0.6%), and more held layers by 0.07 eV (3.3%), where the percentages are of those energies' mean size.", "method": "Plane-wave PAW DFT in our DFT code. rev-vdW-DF2 made the structures and vibrations, from starts that learned potentials proposed, and r²SCAN+rVV10, optB88-vdW and RPBE are single points on those structures. optB88-vdW is close kin to rev-vdW-DF2, so their agreement shows little, and RPBE has no dispersion, so it binds large fragments too weakly. A star marks what is adsorbed. Each fragment is alone in its cell on a clean face, where a film that grows is crowded and rough. Energies are electronic, with no zero-point energy unless they say so. The slab is Ru64, with its lowest 32 atoms held, in a cell of 1.02 nm² by 22.5 Å, with a dipole correction. Its k-mesh is 2×2 shifted for structures and 3×3 shifted for energies, which are extrapolated from a Gaussian smearing of 0.2 eV. Each energy had a search for lower electronic states. rev-vdW-DF2's also tested for a magnet, and the other methods have spin only where it found one. Wavenumbers are with the slab held still, so by the reduced mass the stretch of a bond to one of its atoms is too low, by up to about half where that atom is much the lighter. Reactants and products are each at their lowest found, and apart, from runs that aren't among those timed here. Atoms count as bonded within 1.22 times the sum of their covalent radii plus 0.1 Å, and hollows of different stacking aren't told apart.", "search": "The learned potential PET-MAD began 18 scans and 40 guesses with the bonds half made, and refined the lowest, which it also tried at 24 other places. Another learned potential climbed from 32 copies of the lowest tops. DFT tried 1 of the lowest paths, and a lower one may exist. Moves between sites and conformers are taken to be faster than the step. One calculator jumped between all these structures, which is the likely cause of any warning on its trajectory's energy.", "known_errors": ["Against 15 barriers of small molecules on Ru, Rh, Ir and NiAl, derived from measurements (three are those of functionals that match molecular beams, one of them RPBE), the mean absolute error was 0.41 eV (46% of the mean size) in rev-vdW-DF2, 0.50 (55%) in r²SCAN+rVV10, 0.35 (39%) in optB88-vdW and 0.16 (18%) in RPBE. On average rev-vdW-DF2 put the 7 from the gas 0.56 eV (77%) too low, the 5 splittings on the surface 0.29 eV (31%) too low and the 3 recombinations 0.28 eV (22%) too high. In rev-vdW-DF2, 29 differences between them of over 0.2 eV (0.87 on average) were 58% off, and 86% had the right sign. So rev-vdW-DF2 missed our pass mark (0.2 eV and 25%, with differences under 50% off and 85% right in sign). RPBE met it. Trends between faces are barely tested. No measured case had a halogen, a precursor or a large ligand, or was on Mo or a silicide.", "A random 162 steps were searched again on PET-MAD alone, about three times as hard and from another seed. In rev-vdW-DF2 its top was over 0.1 eV lower (about 14% of a typical barrier) in 24, and that much higher in 11. Only 10 of the lower ones were converged saddles that lead to the products, and those were at most 0.5 eV lower.", "As a test of the program alone, VASP made r²SCAN+rVV10 single points on the same structures for 1099 steps of smaller fragments without spin. Its barriers differed from our DFT code's by a mean 0.004 eV (0.6% of their mean size), and by at most 0.03."], "outcome": "The top is a saddle that was converged on DFT's forces, with a negative curvature along its mode. DFT relaxations from its two sides gave the structures before and after it. Those could stop at 0.05 eV/Å, so either may be a shelf and no true minimum.", "top_above_the_reactants_eV": {"rev-vdW-DF2": 0.3, "r²SCAN+rVV10": 0.31, "optB88-vdW": 0.35, "RPBE": 0.37, "range": "0.07 eV, 21% of their mean size (0.05 eV without RPBE)"}, "reaction_energy_eV": {"rev-vdW-DF2": -0.29, "r²SCAN+rVV10": -0.31, "optB88-vdW": -0.24, "RPBE": -0.2, "range": "0.11 eV, 42% of their mean size (0.07 eV without RPBE)", "signs": "agree"}, "rates": {"about": "By transition-state theory, at kT/h over the highest in free energy of the top and the two sides, with no tunnelling, diffusion or count of equivalent paths. Where two fragments meet, a constant is per site, and is to be multiplied by both coverages. The adsorbate's atoms vibrate harmonically on a rigid slab, with imaginary modes and those under 50 cm⁻¹ raised to that, which understates the entropy of what is loosely bound.", "°C": [200, 300, 400], "forward": {"rev-vdW-DF2_zero_point_change_to_the_top_eV": -0.13, "rev-vdW-DF2_prefactor_over_the_top_at_300_°C_per_s": "5.4e+12", "log10_rate_constant_per_s": {"rev-vdW-DF2": [10.9, 11.3, 11.6], "r²SCAN+rVV10": [10.8, 11.2, 11.5], "optB88-vdW": [10.4, 10.9, 11.2], "RPBE": [10.2, 10.7, 11.0], "range": [0.7, 0.6, 0.6], "range_without_RPBE": [0.5, 0.4, 0.4]}}, "backward": {"rev-vdW-DF2_zero_point_change_to_the_top_eV": 0.01, "rev-vdW-DF2_prefactor_over_the_top_at_300_°C_per_s": "9.1e+12", "log10_rate_constant_per_s": {"rev-vdW-DF2": [6.5, 7.7, 8.5], "r²SCAN+rVV10": [6.3, 7.5, 8.3], "optB88-vdW": [6.6, 7.7, 8.5], "RPBE": [6.7, 7.9, 8.7], "range": [0.4, 0.4, 0.4], "range_without_RPBE": [0.3, 0.2, 0.2]}}}, "in_rev-vdW-DF2": {"apart": {"CH3CHNHCH3*": "C to 2 Ru; H to 1 Ru; N to 1 Ru", "CH3CNHCH3*": "C to 2 Ru; N to 1 Ru", "H*": "H to 3 Ru"}, "along_the_path": {"before": {"eV_against_the_top_on_the_structures_mesh": -0.31, "parting_C5–H6_Å": 1.16, "bonded": "C to 2 Ru; H to 1 Ru; N to 1 Ru"}, "top": {"eV_against_the_top_on_the_structures_mesh": 0.0, "parting_C5–H6_Å": 1.6, "bonded": "C to 2 Ru; H to 1 Ru; N to 1 Ru"}, "after": {"eV_against_the_top_on_the_structures_mesh": -0.62, "parting_C5–H6_Å": 2.95, "bonded": "C to 2 Ru; H to 3 Ru; N to 1 Ru"}}, "at_the_top": {"bonds_to_the_slab_Å": {"C5–Ru(s)": [2.12, 2.18], "H6–Ru(s)": [1.66], "N7–Ru(s)": [2.16]}, "own_bonds_Å": {"C1–C5": 1.52, "C5–N7": 1.49, "N7–C9": 1.48}, "bader_charge_e": -0.22, "bader_charges_e": {"C1": 0.02, "C5": 0.01, "N7": -0.95, "C9": 0.29}, "work_function_eV": {"clean": 5.3, "with_it": 4.26}, "d_band_centre_of_the_bonded_atoms_when_clean_eV": -1.46, "largest_move_of_a_slab_atom_Å": 0.09, "wavenumbers_cm-1": "789i 106 127 156 197 217 237 269 320 365 479 566 603 779 899 975 990 1036 1053 1111 1125 1344 1348 1382 1403 1413 1425 1439 1906 2896 2927 2962 2978 2997 3031 3294", "structure_Å": "C1 0.00 0.00 2.94; H2 -0.88 0.60 2.65; H3 -0.37 -0.96 3.34; H4 0.51 0.54 3.76; C5 0.91 -0.25 1.74; H6 1.48 1.24 1.73; N7 2.15 -0.99 2.09; H8 1.88 -1.93 2.41; C9 3.08 -0.39 3.07; H10 3.97 -1.04 3.14; H11 2.61 -0.30 4.06; H12 3.39 0.60 2.71; Ru(s) 1.37 1.10 0.09; Ru(s) 0.04 -1.23 0.07; Ru(s) 2.75 -1.26 0.03"}}, "run_times": ["a search for a fragment's poses with the learned potential PET-MAD (76 atoms): 199 s on 16 vCPUs (AMD EPYC).", "a search for a step's saddles with the learned potential PET-MAD (76 atoms): 628 s on 16 vCPUs (AMD EPYC).", "rev-vdW-DF2 search for a saddle and its ends in our DFT code, with the learned potential PET-MAD choosing the steps (76 atoms): 295 s on 16 vCPUs (AMD EPYC).", "rev-vdW-DF2 relaxation of a slab in our DFT code (64 atoms): 29 s on 16 vCPUs (AMD EPYC).", "rev-vdW-DF2 single point on a slab in our DFT code, with a search for lower electronic states, 3 runs (64 to 76 atoms): 16 to 310 s each on 16 vCPUs (AMD EPYC).", "r²SCAN+rVV10 single point on a slab in our DFT code, with a search for lower electronic states, 2 runs (64 to 76 atoms): 130 to 142 s each on 16 vCPUs (AMD EPYC).", "optB88-vdW single point on a slab in our DFT code, with a search for lower electronic states, 2 runs (64 to 76 atoms): 32 to 42 s each on 16 vCPUs (AMD EPYC).", "RPBE single point on a slab in our DFT code, with a search for lower electronic states, 2 runs (64 to 76 atoms): 24 to 45 s each on 16 vCPUs (AMD EPYC).", "searches for saddles and their ends with a learned potential, and not DFT (76 atoms): 20 s on one shared H100.", "rev-vdW-DF2 force constants of an adsorbate by finite differences in our DFT code, 2 runs (76 atoms): 370 to 395 s each on 16 vCPUs (AMD EPYC)."]}